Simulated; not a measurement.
{"formula": "HfTaMo14", "space_group": "Cmmm", "property": "orbital make-up of the electronic states", "method": {"name": "r²SCAN, with Löwdin's projections of the states", "program": "our DFT code", "known_error": "In our tests on 61 crystals, our DFT code and VASP agreed within 0.05 eV on a centre and 1 point on a share nine times in ten, but another choice of orbitals often changes a share by 10 to 60% of itself, and typically moves a centre by 0.1 eV, or by 0.3 for an early metal's d and 0.7 for a metal's p."}, "notes": ["Our DFT code projects the states on free atoms' orbitals, made orthogonal by Löwdin's method, and our own script averages over energy, so counts and shares are approximate.", "A shell's centre is the mean energy of the middle 80% of its filled states, over all its element's atoms, and its marks are the means around their 10% and 90% points. Its count includes its share of the bonds, so a formally empty shell has one too.", "Energies are from the Fermi level, and states are counted down to −17 eV. A shell may have gaps between its marks, so its centre is a mean and needn't be a level. Weight in a distant band can pull a mark far out, and the centre too.", "Densities of states are of both spins, and are converged to about 5%, except beside narrow peaks and in dips. Those at the Fermi level are averaged over about 0.1 eV, so beside a steep edge they take in its tail.", "The rest of the states lies in shells that aren't named, such as most elements' outer s, or in no orbital, as between the atoms. Most metals' empty p shells aren't projected on, so their neighbours' counts and shares take in part of that weight.", "These states are calculated without spin–orbit coupling, which would split Hf 5d and Ta 5d."], "values": {"filled_shells": {"Hf 5d": {"electrons_per_atom": 3.1, "centre_eV": -2.31, "lower_mark_eV": -4.3, "upper_mark_eV": -0.7}, "Ta 5d": {"electrons_per_atom": 3.9, "centre_eV": -2.46, "lower_mark_eV": -4.3, "upper_mark_eV": -0.8}, "Mo 4d": {"electrons_per_atom": 5.2, "centre_eV": -2.72, "lower_mark_eV": -4.5, "upper_mark_eV": -1.0}}, "states_at_the_fermi_level_per_eV_per_atom": 0.5, "mean_states_per_eV_per_atom_in_ranges_from_the_fermi_level": {"−1.5 to 0 eV": 0.83, "−0.3 to 0 eV": 0.45, "0 to 0.3 eV": 0.59, "0 to 1.5 eV": 0.81}, "shares_at_the_fermi_level_percent": {"Mo 4d": 78, "Ta 5d": 4, "Hf 5d": 3, "the rest": 15}, "states_at_the_fermi_level_per_eV_per_atom_of_its_element": {"Hf 5d": 0.25, "Ta 5d": 0.29, "Mo 4d": 0.44}}, "structure": {"cell": {"a": 6.346, "b": 8.987, "c": 8.989}, "sites": [["Hf", "2a", 0, 0, 0], ["Ta", "2b", 0.5, 0, 0], ["Mo", "2c", 0.5, 0, 0.5], ["Mo", "2d", 0, 0, 0.5], ["Mo", "4e", 0.25, 0.25, 0], ["Mo", "4f", 0.25, 0.25, 0.5], ["Mo", "8n", 0, 0.2502, 0.2521], ["Mo", "8o", 0.2516, 0, 0.2581]], "relaxed_in": "r²SCAN", "starting_structure": "a calculated one from the Alexandria database"}, "ground_state": {"method": "r²SCAN", "program": "our DFT code", "energy_above_hull_meV_per_atom": 18, "magnetic_order": "none"}, "notes_on_the_results": {"notes": ["Within 1.5 eV of the Fermi level the density of states, per eV and atom and averaged over about 0.1 eV, is highest (1.57) at the lower end of that range. Within 1.5 eV of the Fermi level it is lowest (0.43) at −0.20 eV."]}, "run_times": {"this_property": ["Our DFT code, r²SCAN single point with density of states (16 atoms, 196 k-points, 1,352-point k-mesh for the density of states): 1.9 min on 16 vCPUs (Intel Xeon)."]}}